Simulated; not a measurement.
{"formula": "Au5Sn6", "space_group": "C2/m", "property": "Mössbauer parameters", "of": {"nucleus": "119Sn"}, "method": {"name": "r²SCAN", "program": "dft", "known_error": "In our tests its isomer shifts missed 27 measured ones by 0.12 mm/s on average, and its splittings were typically a quarter off, and too large for tin(II)."}, "notes": ["The parameters are for atoms at rest. Velocities are for the γ ray of 23.87 keV. The splitting has the sign of eQVzz, for the excited level's tabulated quadrupole moment Q of −132 mb (Stone, IAEA, INDC(NDS)-0833, 2021). A site's number counts its element's sites in the structure's order.", "The isomer shift is against CaSnO₃ or SnO₂, from the density at the nucleus by a straight line that is fitted to the measured shifts of 27 sites. How well it ranks similar crystals hasn't been tested.", "Spin–orbit coupling is left out, which can move the gradients at and beside Au and Sn. In our tests it moved some heavy elements' by next to nothing, and Bi's in Bi₂Se₃ by over half.", "Where the asymmetry is near 1, the signs and Vzz's axis say little."], "structure": {"cell": {"a": 6.665, "b": 11.567, "c": 7.487, "beta": 107.37}, "sites": [["Au", "2a", 0, 0, 0], ["Au", "4g", 0, 0.3694, 0], ["Au", "4h", 0, 0.185, 0.5], ["Sn", "4i", 0.2006, 0, 0.7237], ["Sn", "8j", 0.2155, 0.1855, 0.2183]], "relaxed_in": "r²SCAN", "starting_structure": "a calculated one from the Alexandria database"}, "values": {"sites": {"Sn1": {"isomer_shift_mm_per_s": 2.44, "quadrupole_splitting_mm_per_s": 0.64, "Vzz_1e21_V_per_m2": -6.98, "asymmetry": 0.82, "Vzz_axis": "at 55° to its shortest bond (to Au)"}, "Sn2": {"isomer_shift_mm_per_s": 2.5, "quadrupole_splitting_mm_per_s": 0.78, "Vzz_1e21_V_per_m2": -9.17, "asymmetry": 0.39, "Vzz_axis": "at 88° to its shortest bond (to Au)"}}, "mean_isomer_shift_mm_per_s": 2.48}, "ground_state": {"method": "r²SCAN", "program": "dft", "energy_above_hull_meV_per_atom": 76, "magnetic_order": "none"}, "notes_on_the_results": {"notes": ["By Löwdin's projections, Sn1's valence shell holds 1.72 s and 2.59 p electrons, of which the p orbital along the axis of Vzz holds 0.94 electrons, and the two across it 0.83 each on average; Sn2's valence shell holds 1.73 s and 2.51 p electrons, of which the p orbital along the axis of Vzz holds 0.92 electrons, and the two across it 0.80 each on average. These counts move charge from anions to cations, so they compare only between sites with like neighbours, and to about 0.03 electron. In our tests an imbalance of under 0.2 electron followed the gradient poorly. In a few test crystals an s electron was worth about +3.6 mm/s of shift, and a p electron −0.4."]}, "run_times": {"this_property": ["r²SCAN single point with electric field gradients, 2 runs (11 atoms): 20 s (360 k-points) and 31 s (800 k-points) on 16 vCPUs (AMD EPYC).", "r²SCAN single point (11 atoms, 360 k-points): 55 s on 16 vCPUs (AMD EPYC).", "Together these used 28 vCPU-minutes."]}}